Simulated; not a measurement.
{"formula": "K2UBrCl6", "space_group": "P1", "property": "orbital make-up of the electronic states", "method": {"name": "r²SCAN+U (U = 1 eV on uranium), with Löwdin's projections of the states", "program": "dft", "known_error": "We haven't tested it with a U on an f shell, and without a U another choice of orbitals often changes a share by 10 to 60% of itself, and typically moves a centre by 0.1 eV, or by 0.3 for an early metal's d and 0.7 for a metal's p."}, "notes": ["The DFT code projects the states on free atoms' orbitals, made orthogonal by Löwdin's method, and our own script averages over energy, so counts and shares are approximate.", "A shell's centre is the mean energy of the middle 80% of its filled states, over all its element's atoms, and its marks are the means around their 10% and 90% points. Its count includes its share of the bonds, so a formally empty shell has one too.", "Energies are from the valence-band top, and states are counted down to −12 eV, or −17 for K 3p, U 6d, Br 4p and Cl 3p. A shell may have gaps between its marks, so its centre is a mean and needn't be a level. Weight in a distant band can pull a mark far out, and the centre too.", "The U lowers the filled states of the shell that it acts on and raises the empty ones, so these figures depend on its size.", "In reality the 5f states of U are much changed by spin–orbit coupling and by correlation, which are left out, so their figures are only a rough guide.", "The shares of the highest filled and the lowest empty state are means over any states that are degenerate with them. Those within 0.3 eV can differ, since a flatter band nearby can outweigh that state.", "The rest of the states lies in shells that aren't named, such as most elements' outer s, or in no orbital, as between the atoms. Most metals' empty p shells aren't projected on, so their neighbours' counts and shares take in part of that weight.", "The d shell of U is wide enough to take in part of the neighbours' states, so its weight in the filled states can be too high.", "These states are calculated without spin–orbit coupling, which would split Br 4p.", "The remaining notes are on the crystal's structure and ground state.", "The ground state's moments on uranium are the spins alone, without the orbital moments that spin–orbit coupling brings. The real moments on uranium, and their order, may be quite different, or they may vanish.", "In our tests on UO₂, CeO₂ and CeF₃, the gap in r²SCAN+U was about 1 to 3 eV too narrow (against the measured gaps in Chen and Kaltsoyannis, J. Phys. Chem. C 126, 11426, 2022; Lukens et al., Chemical Science, 2023; and Itoh et al., Journal of Luminescence, 2009).", "With spin–orbit coupling a gap in r²SCAN+U is usually too narrow, so it needn't be nearer the real one than the gap without.", "r²SCAN+U can choose the wrong magnetic order, or give one to a crystal that really has none."], "caution": "The crystal's structure or ground state is in some doubt; see the notes after the results.", "values": {"filled_shells": {"K 3p": {"electrons_per_atom": 6.0, "centre_eV": -12.6, "lower_mark_eV": -12.8, "upper_mark_eV": -12.3}, "U 6d": {"electrons_per_atom": 2.5, "centre_eV": null, "lower_mark_eV": null, "upper_mark_eV": -3.4}, "U 5f": {"electrons_per_atom": 2.6, "centre_eV": -2.24, "lower_mark_eV": -3.0, "upper_mark_eV": -1.5}, "Br 4p": {"electrons_per_atom": 5.8, "centre_eV": -0.25, "lower_mark_eV": -0.5, "upper_mark_eV": 0.0}, "Cl 3p": {"electrons_per_atom": 5.3, "centre_eV": -2.9, "lower_mark_eV": -4.0, "upper_mark_eV": -2.0}}, "shares_within_0.3_eV_of_the_valence_band_top_percent": {"Br 4p": 96, "Cl 3p": 1, "U 5f": 1, "the rest": 2}, "shares_within_0.3_eV_of_the_conduction_band_bottom_percent": {"U 5f": 74, "Cl 3p": 23, "Br 4p": 1, "the rest": 3}, "shares_of_the_highest_filled_state_percent": {"Br 4p": 96, "Cl 3p": 2, "U 5f": 1, "the rest": 1}, "shares_of_the_lowest_empty_state_percent": {"U 5f": 78, "Cl 3p": 18, "the rest": 4}, "other_spins_edge_below_the_valence_band_top_eV": 0.02, "other_spins_edge_above_the_conduction_band_bottom_eV": 0.51, "top_and_bottom_have_opposite_spins": false}, "structure": {"cell": {"a": 6.029, "b": 7.571, "c": 8.259, "alpha": 97.47, "beta": 101, "gamma": 96.8}, "sites": [["K", "1a", 0, 0, 0], ["K", "1a", 0.363, 0.2244, 0.6041], ["U", "1a", 0.0684, 0.6493, 0.4173], ["Br", "1a", 0.511, 0.1237, 0.9556], ["Cl", "1a", 0.2302, 0.402, 0.2602], ["Cl", "1a", 0.3235, 0.8896, 0.3194], ["Cl", "1a", 0.3807, 0.6546, 0.6701], ["Cl", "1a", 0.7663, 0.6536, 0.1639], ["Cl", "1a", 0.8363, 0.4026, 0.5243], ["Cl", "1a", 0.9202, 0.9032, 0.5835]], "relaxed_in": "r²SCAN+U (U = 1 eV on uranium)", "starting_structure": "a calculated one from the Alexandria database"}, "ground_state": {"method": "r²SCAN+U", "program": "dft", "energy_above_hull_meV_per_atom": 55, "magnetic_order": "ferromagnetic", "kind_of_order_is_decided_in_this_method": false}, "notes_on_the_results": {"notes": ["Part of U 6d lies far down, among the s bands, which pull its lower mark down to −15.3 eV, and can pull its centre too, which comes out at −6.04 eV, so neither is given as a value.", "The highest energy at which K 3p holds most of the states is −12.43 eV, and the next band begins 0.20 eV above that.", "The remaining notes are on the crystal's structure and ground state.", "The magnetic order is undecided, since the lowest states are too close to rank with confidence.", "The electrons with a U may settle in several states, and this is the lowest that a search found in this cell."]}, "run_times": {"this_property": ["r²SCAN+U single point with density of states (10 atoms, 80 k-points, 560-point k-mesh for the density of states, spin-polarised): 3.1 min on 16 vCPUs (Intel Xeon)."]}}